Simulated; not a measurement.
{"formula": "Y2Ag2Ga3", "space_group": "Cmcm", "property": "relaxed structure and formation energy", "method": {"name": "r²SCAN", "program": "dft", "known_error": "On alloys and other crystals with few anions or none in our tests, it missed measured formation enthalpies by 0.05 eV per atom and volumes by 1.5% on average. Its competing phases and elements may have used any of our builds. Put on one zero, their energies agreed within 0.13 meV per atom in nine of ten, but about one magnetic run in fifty ended in another state."}, "notes": ["A learned potential took the relaxation's first steps, and DFT finished it. No distortion of lower symmetry was looked for, except any that an order of spins or orbitals brings, so the crystal may be unstable against one.", "The hull is built from a list of measured and predicted phases of these elements, in the same method. Most of those were relaxed by a learned potential and then loosely by DFT, which in a few left the potential's cell as it was.", "In our tests the cohesive energies of 22 transition metals missed by 0.4 eV per atom on average, and a compound carries its elements' errors in proportion.", "The states at the Fermi level are averaged over about 0.1 eV.", "A label such as Y1 counts that element's sites, in the structure's order.", "The formation energy is relative to hcp Y (ferromagnetic in r²SCAN, unlike the real metal; the moments lower that metal by about 40 meV per Y atom), fcc Ag and α-Ga.", "Our list of phases has no other structure of this formula, so none was compared."], "structure": {"cell": {"a": 4.233, "b": 18.68, "c": 7.256}, "sites": [["Y", "4c", 0, 0.0547, 0.25], ["Y", "4c", 0, 0.8454, 0.25], ["Ag", "8f", 0, 0.3131, 0.5551], ["Ga", "4c", 0, 0.2261, 0.25], ["Ga", "8f", 0, 0.4429, 0.0779]], "relaxed_in": "r²SCAN", "before_relaxation": {"source": "a calculated one from the Alexandria database", "space_group": "Cmcm", "cell": {"a": 4.225, "b": 18.883, "c": 7.346}, "sites": [["Y", "4c", 0, 0.0553, 0.25], ["Y", "4c", 0, 0.8458, 0.25], ["Ag", "8f", 0, 0.314, 0.555], ["Ga", "4c", 0, 0.2273, 0.25], ["Ga", "8f", 0, 0.4431, 0.0781]]}}, "values": {"formation_energy_eV_per_atom": -0.534, "energy_above_hull_meV_per_atom": 43, "cohesive_energy_eV_per_atom": 3.75, "band_gap_eV": 0.0, "states_at_fermi_level_per_eV_per_atom": 0.62, "unenhanced_sommerfeld_coefficient_mJ_per_K2_per_mol_of_atoms": 1.46, "density_g_per_cm3": 6.98, "volume_Å3_per_atom": 20.49, "magnetic_order": "none", "dimensions_of_bonding": 3, "is_polar": false, "nearest_neighbours_Å": {"Ga–Ga": 2.41, "Ag–Ga": 2.61, "Y–Ga": 3.06}, "neighbours": {"Y1": "9 Ga (4 at 3.19, 1 at 3.20 and 4 at 3.23 Å) and 4 Ag at 3.55 Å", "Y2": "6 Ga (4 at 3.06 and 2 at 3.07 Å) and 6 Ag (4 at 3.12 and 2 at 3.28 Å)", "Ag": "4 Ga (1 at 2.61, 2 at 2.65 and 1 at 2.75 Å), 1 Ag at 2.83 Å and 5 Y (2 at 3.12, 1 at 3.28 and 2 at 3.55 Å) [2 more Ag at 3.27 Å]", "Ga1": "6 Ag (4 at 2.65 and 2 at 2.75 Å) and 3 Y (2 at 3.07 and 1 at 3.20 Å)", "Ga2": "2 Ga at 2.41 and 2.50 Å, 1 Ag at 2.61 Å and 6 Y (2 at 3.06, 2 at 3.19 and 2 at 3.23 Å)"}, "shortest_distances_of_other_pairs_Å": {"Y–Y": 3.91}, "lowest_mixture_of_other_formulas": [{"formula": "YGa2", "space_group": "P6/mmm", "share_of_atoms": 0.429, "formation_energy_eV_per_atom": -0.773, "structure_is_from": "the Materials Project"}, {"formula": "YAgGa", "space_group": "Imm2", "share_of_atoms": 0.429, "formation_energy_eV_per_atom": -0.573, "structure_is_by_analogy": true}, {"formula": "Ag", "share_of_atoms": 0.143}], "energy_above_that_mixture_meV_per_atom": 43}, "notes_on_the_results": {"notes": ["No lower state came from starting with parallel or opposed spins."]}, "run_times": {"relaxation_and_ground_state": ["The learned potential PET-MAD, first guess at the structure, which DFT may not use (14 atoms): 14 s on 4 vCPUs (AMD EPYC).", "r²SCAN single point, 2 runs (14 atoms): 18 s (120 k-points, light settings) and 27 s (36 k-points, spin-polarised) on 4 vCPUs (AMD EPYC).", "r²SCAN single point, 9 runs: from 11 s (14 atoms, 120 k-points, spin-polarised, light settings) to 30 s (28 atoms, 60 k-points, spin-polarised, light settings) on 16 vCPUs, summing to 2.6 min.", "r²SCAN relaxation (14 atoms, 162 k-points, 7 steps): 25 s on 16 vCPUs (Intel Xeon).", "r²SCAN single point with band energies (14 atoms, 162 k-points, bands at 168 k-points): 17 s on 16 vCPUs (AMD EPYC).", "Together these used 58 vCPU-minutes."]}}